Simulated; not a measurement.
{"formula": "ZrBr", "space_group": "R-3m", "property": "relaxed structure and formation energy", "method": {"name": "r²SCAN+rVV10", "program": "dft", "known_error": "On layered crystals in our tests, it missed measured formation enthalpies by 0.08 eV per atom and volumes by 1.9% on average. Its competing phases and elements may have used one too. Put on one zero, their energies agreed within 0.13 meV per atom in nine of ten, but about one magnetic run in fifty ended in another state."}, "notes": ["The hull is built from a list of measured and predicted phases of these elements, in the same method. Most of those were relaxed by a learned potential and then loosely by DFT, which in a few left the potential's cell as it was.", "In our tests the cohesive energies of 22 transition metals missed by 0.4 eV per atom on average, and a compound carries its elements' errors in proportion."], "caution": "Some of these results are doubtful; see the notes after them.", "values": {"formation_energy_eV_per_atom": -1.182, "energy_above_hull_meV_per_atom": 0, "cohesive_energy_eV_per_atom": 4.91, "band_gap_eV": 0.0, "states_at_fermi_level_per_eV_per_atom": 0.16, "unenhanced_sommerfeld_coefficient_mJ_per_K2_per_mol_of_atoms": 0.37, "density_g_per_cm3": 5.66, "volume_Å3_per_atom": 25.09, "magnetic_order": "none", "dimensions_of_bonding": 2, "is_polar": false, "nearest_neighbours_Å": {"Zr–Br": 2.77}, "neighbours": {"Zr": "3 Br at 2.77 Å and 9 Zr (3 at 3.09 and 6 at 3.52 Å)", "Br": "3 Zr at 2.77 Å"}, "lowest_mixture_of_other_formulas": [{"formula": "ZrBr2", "space_group": "R3m", "share_of_atoms": 0.75, "formation_energy_eV_per_atom": -1.515, "structure_is_from": "our own calculations"}, {"formula": "Zr", "share_of_atoms": 0.25}], "energy_above_that_mixture_meV_per_atom": -45}, "measured": ["Measured at an unlisted temperature: a = 3.503 Å and c = 28.071 Å (Daake and Corbett, Inorganic Chemistry 16, 2029, 1977; COD 4343762). The relaxed volume is 0.9% larger. In the measured cell, the relaxed fractional coordinates put every atom within 0.03 Å of its measured place.", "Measured: volume 24.86 Å³/atom (diffraction)."], "structure": {"cell": {"a": 3.516, "c": 28.12}, "sites": [["Zr", "6c", 0, 0, 0.2082], ["Br", "6c", 0, 0, 0.3915]], "relaxed_in": "r²SCAN+rVV10", "before_relaxation": {"source": "a calculated one from the Materials Project", "space_group": "C2/m", "cell": {"a": 6.109, "b": 3.543, "c": 10.037, "beta": 105.62}, "sites": [["Zr", "4i", 0.2206, 0, 0.1207], ["Br", "4i", 0.3591, 0, 0.6844]]}}, "notes_on_the_results": {"notes": ["DFT reaches this structure both by itself and after a learned potential has taken the relaxation's first steps. No distortion of lower symmetry was looked for, except any that an order of spins or orbitals brings, so the crystal may be unstable against one.", "The states at the Fermi level are averaged over about 0.1 eV. Its bands overlap so little that this average may be what gives it most of them, so they and the Sommerfeld coefficient are only rough.", "The crystal's relaxation began in space group C2/m with 4 atoms in the primitive cell, and ended within 0.03 Å of the higher symmetry of space group R-3m.", "Through its 3 Br, Zr shares corners with 6 Zr (Zr–Br–Zr 79°).", "The strongest bonds, judged by their lengths, form layers, and the shortest contact between those is Br–Br at 3.85 Å.", "The formation energy is relative to ω-Zr (lower in r²SCAN+rVV10 than its usual form) and solid Br₂.", "Learned potentials relaxed some other structures of this formula and put them higher, and DFT didn't calculate them. The nearest is in space group P-3m1, and is estimated to lie about 85 meV per atom higher.", "The relaxed crystal is itself among the listed phases, one from the Materials Project, and the Materials Project or the COD lists a sample in its space group.", "No lower state came from starting with parallel or opposed spins.", "Any gap is under 0.05 eV, as the valence and conduction bands touch or nearly do.", "Its bands, in r²SCAN+rVV10, touch or overlap only slightly, and that functional can close a real gap."]}, "run_times": {"relaxation_and_ground_state": ["The learned potential PET-MAD, first guess at the structure, which DFT may not use (4 atoms): 14 s on 4 vCPUs (Intel Xeon).", "r²SCAN+rVV10 single point, 11 runs: from 7 s (4 atoms, 200 k-points, light settings) to 18 s (8 atoms, 96 k-points, spin-polarised, light settings) on 4 vCPUs (AMD EPYC), summing to 2.2 min.", "r²SCAN+rVV10 relaxation, 3 runs (4 atoms): from 8 s (384 k-points, 3 steps) to 25 s (2,166 k-points, 6 steps) on 16 vCPUs (AMD EPYC), summing to 53 s.", "r²SCAN+rVV10 relaxation, 2 runs (4 atoms): 14 s (192 k-points, 7 steps) and 15 s (144 k-points, 6 steps) on 4 vCPUs (AMD EPYC).", "r²SCAN+rVV10 single point with band energies, 2 runs (4 atoms, 484 k-points): 6 s (bands at 608 k-points) and 11 s (bands at 2,218 k-points) on 16 vCPUs (AMD EPYC).", "r²SCAN+rVV10 single point with band energies (4 atoms, 484 k-points, bands at 37 k-points): 13 s on 4 vCPUs (AMD EPYC).", "Together these used 31 vCPU-minutes."]}}